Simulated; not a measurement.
{"formula": "C9H14AgN3O5", "space_group": "P-1", "property": "refractive index and optical absorption", "method": {"name": "r²SCAN+rVV10 by independent particles, moved to HSE06's gap, without excitons, local fields, phonons or spin–orbit coupling", "program": "dft", "known_error": "In our tests on 54 crystals with direct gaps over 1.2 eV, it missed the refractive index measured below the gap by 3% on average, while Abbe numbers were about a quarter too high, and absorption near the edge was often only half the measured."}, "notes": ["Local fields would lower the index and the absorption most for light polarised perpendicular to its chains.", "The onsets share the error of HSE06's gap. In our tests on 80 compounds of Cu or Ag, HSE06 missed the measured gap by 0.35 eV on average, and was usually too narrow.", "Coordinates of k are in the reciprocal axes of the conventional cell.", "The remaining notes are on the crystal's structure and ground state.", "r²SCAN+rVV10 puts Cu's and Ag's filled d levels too high, so such a compound's gap is typically 0.6 to 1.1 eV too narrow, and can close."], "caution": "Some of these results are doubtful; see the notes after them.", "values": {"refractive_index_at_long_wavelengths": 1.77, "electronic_permittivity": 3.15, "refractive_index_at_589_nm": 1.85, "refractive_index_at_589_nm_by_polarisation": {"at 22° from a": 1.6, "at 31° from b": 1.94, "at 59° from c": 2.0}, "birefringence_at_long_wavelengths": 0.311, "birefringence_at_589_nm": 0.397, "abbe_number": null, "onset_of_direct_absorption_at_1_per_μm_eV": 2.4, "onset_above_band_gap_eV": 0.05, "onset_of_direct_absorption_at_10_per_μm_eV": 2.89, "direct_absorption_at_589_nm_per_μm": 0, "efficiency_of_an_ideal_solar_cell_0.5_μm_thick_by_direct_absorption_percent": 11.6}, "structure": {"cell": {"a": 7.111, "b": 9.043, "c": 9.899, "alpha": 70.93, "beta": 73.24, "gamma": 81.5}, "sites": [["Ag", "2i", 0.0912, 0.3609, 0.4147], ["C", "2i", 0.1267, 0.9807, 0.2065], ["C", "2i", 0.1656, 0.8886, 0.1121], ["C", "2i", 0.1923, 0.1314, 0.1488], ["C", "2i", 0.2535, 0.6155, 0.7237], ["C", "2i", 0.2642, 0.9422, 0.9642], ["C", "2i", 0.2911, 0.1882, 1.0003], ["C", "2i", 0.3265, 0.0942, 0.9073], ["C", "2i", 0.4599, 0.6531, 0.7138], ["C", "2i", 0.4375, 0.1522, 0.7475], ["O", "2i", -0.0338, 0.6977, 0.2854], ["O", "2i", 0.1772, 0.635, 0.1025], ["O", "2i", 0.222, 0.0414, 0.4988], ["O", "2i", 0.4467, 0.0655, 0.6681], ["O", "2i", 0.4847, 0.7188, 0.2968], ["N", "2i", 0.0994, 0.7297, 0.1702], ["N", "2i", 0.1846, 0.7019, 0.5904], ["N", "2i", 0.3875, 0.4001, 0.401], ["H", "2i", 0.0508, 0.9353, 0.3221], ["H", "2i", 0.1499, 0.6436, 0.8189], ["H", "2i", 0.1702, 0.8199, 0.5786], ["H", "2i", 0.1689, 0.2036, 0.2217], ["H", "2i", 0.2495, 0.4901, 0.7418], ["H", "2i", 0.2891, 0.6932, 0.4967], ["H", "2i", 0.2859, 0.057, 0.5681], ["H", "2i", 0.2922, 0.8681, 0.8933], ["H", "2i", 0.3341, 0.0068, 0.4287], ["H", "2i", 0.3446, 0.3051, 0.9551], ["H", "2i", 0.4122, 0.3431, 0.5025], ["H", "2i", 0.4035, 0.5164, 0.3795], ["H", "2i", 0.4691, 0.7791, 0.69], ["H", "2i", 0.4941, 0.5942, 0.8202]], "relaxed_in": "r²SCAN+rVV10", "starting_structure": "a measured one from the Crystallography Open Database"}, "ground_state": {"method": "r²SCAN+rVV10", "program": "dft", "energy_above_hull_meV_per_atom": 269, "magnetic_order": "none"}, "notes_on_the_results": {"notes": ["Every transition is moved up by 1.08 eV, which makes the least direct gap 2.35 eV, as in HSE06. That is also its band gap.", "The transition across r²SCAN+rVV10's least direct gap, at the zone-boundary point k = (0, 0.5, 0.5), is forbidden or nearly so: its Kane energy 2|p|²/m is under 0.01 eV. No transition at that point up to 3.0 eV higher has a mean Kane energy of 1 eV.", "Some polarisation reaches 1 per μm at 2.36 eV, but from 3.31 to 3.74 eV none does, and only at 3.92 eV do they all. The first polarisation lies at 11° from b and the last at 23° from a, 83° apart. In between, the strongest absorption falls back to 0.00 per μm, at 3.44 eV.", "Up to 9 eV, the mean ε₂, smoothed, has 5 peaks, of which the lowest in energy and the most prominent are 0.97 at 3.0 eV, 2.1 at 4.3 eV, 3.4 at 5.9 eV and 2.0 at 8.7 eV.", "The mean index rises by 0.1006 from 656 to 486 nm, for an Abbe number of 8.5, which doesn't count, since the crystal absorbs at or near those wavelengths.", "Sunlight (AM1.5G) offers 8.3 mA/cm² above the band gap of 2.34 eV, of which a film 500 nm thick on a mirror, with no reflection at its front, absorbs 6.2. With only the radiative loss of a perfect absorber with that gap, a film's efficiency would be 11.6%.", "A weaker band lies below the main absorption, and the onset at 1 per μm may be either's.", "The remaining notes are on the crystal's structure and ground state.", "Its volume ends 7% smaller and its cell's b ends 7% shorter than in the measured structure from which it began. The calculation leaves out thermal and zero-point expansion."]}, "run_times": {"this_property": ["HSE06 single point with band energies (64 atoms, 24 k-points, bands at 4 k-points): 42 s on 32 vCPUs (AMD EPYC).", "r²SCAN+rVV10 single point with independent-particle optics, 2 runs (64 atoms, 36 k-points): 45 s (1 k-point for the optics, 76 empty bands) and 9.6 min (146 empty bands) on 16 vCPUs (AMD EPYC).", "Together these used 3.1 vCPU-hours."]}}